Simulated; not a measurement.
{"formula": "Ba2SrWO6", "space_group": "C2/m", "property": "doping limits", "method": {"name": "r²SCAN supercells of the charged native defects, at one k-point, corrected for their size, and set against HSE06's band edges", "program": "VASP 6.6.1, with our DFT code for the band edges and the permittivity, and pydefect 0.10.1 for the correction", "known_error": "Where two crystals' limits differed by 0.75 eV or more, the one with the lower value had reached the higher measured carrier density in 26 of 26 p-type pairs, mostly against three oxides, and 36 of 47 n-type ones, and in wide gaps the limits can be too hopeful by 0.7 eV or more."}, "notes": ["The limits are from vacancies of Ba, Sr, W and O; the vacancy of a whole WO₆ ion; interstitial Ba, Sr, W and O; the antisites O on Ba, O on Sr, O on W, Ba on O, Sr on O, W on O, W on Ba, W on Sr and Sr on W. Net charges are in brackets, with any spin. With its electrons paired, each is taken at its usual charges, or, if it has none, at growing charges of both signs, up to one that is too great for it, and beyond 4 only as far as its ions' full charges lead. Unpaired electrons are tried where one of those states has a level for them. A listed state needn't be the defect's stable one anywhere in the gap, and at a high charge may include carriers that the host traps beside it. No molecular ion was calculated as an interstitial. The supercell has 60 atoms, and its images lie 10.4 Å apart. There, at one mean-value k-point, away from Γ, VASP relaxed 95 defect structures with PBEsol, and then, with r²SCAN, each defect's best at each charge that it held. A relaxation stops, often at its first step in the second functional, once it is predicted to gain under 4 meV more in the first or 8 meV in the second, and that gain is counted. One that runs out of steps may have up to 50 meV left. The size correction (after Kumagai and Oba) uses a static permittivity of 19 to 31 by axis.", "A limit is the Fermi level at which the first of these native defects costs nothing, and says nothing of whether a dopant dissolves or is shallow.", "The remaining notes are on the crystal's structure and ground state.", "In a wide-gap oxide of Ti, V, Nb, Ta, Mo or W, the gap in r²SCAN is typically 0 to 15% below the measured edge of absorption, by our tests."], "caution": "Some of these results are doubtful; see the notes after them.", "values": {"host_band_gap_eV": 4.3, "p_type_limit_above_valence_band_eV": 1.8, "n_type_limit_below_conduction_band_eV": -0.17, "growth_for_these_limits": "the best for each doping", "are_only_lower_bounds": true}, "structure": {"cell": {"a": 10.444, "b": 6.036, "c": 6.138, "beta": 125.03}, "sites": [["Ba", "4i", 0.2477, 0, 0.7409], ["Sr", "2a", 0, 0, 0], ["W", "2d", 0, 0.5, 0.5], ["O", "4i", 0.2815, 0, 0.2089], ["O", "8j", 0.0404, 0.2749, 0.3233]], "relaxed_in": "r²SCAN", "starting_structure": "a calculated one from the Materials Project"}, "ground_state": {"method": "r²SCAN", "program": "our DFT code", "energy_above_hull_meV_per_atom": 0, "magnetic_order": "none"}, "notes_on_the_results": {"notes": ["Aligned by the mean electrostatic potential, HSE06's valence-band top lies 0.72 eV below r²SCAN's, and its conduction-band bottom 0.35 eV above r²SCAN's, whose gap is 3.23 eV with the supercell's settings. These values leave out spin–orbit coupling, which narrows the ground state's gap by 0.02 eV. HSE06 can make a gap this wide too narrow, and both limits too hopeful. In our tests the limits were up to 0.7 eV too hopeful in main-group oxides and nitrides, and the gaps fell shortest in salts, while those of titanates and a tantalate were about right. The chemical potentials are bounded by the crystal's competing phases, calculated in our DFT code with r²SCAN at 0 K, and by O₂ at 1000 K and 1 bar, with free energies from CODATA and the NIST-JANAF tables. Any lower form of its own formula is ignored.", "p-type limit: 1.80 eV, counted from the valence-band top into the gap. With the Fermi level there, W on Sr (4+) costs nothing. This is in the growth that favours p-type doping most, with chemical potentials, counted from the elements at 0 K, of −4.42 eV for Ba, −4.85 eV for Sr, −9.66 eV for W and −1.10 eV for O, in equilibrium with O₂ gas at 1000 K and 1 bar, solid BaO from the Materials Project and solid SrO from the Materials Project.", "In that growth, with the Fermi level at the valence-band top, the formation energies, in the order in which the donors would pin it, are −7.20 eV for W on Sr (4+), −2.62 eV for the O vacancy (2+), −3.77 eV for the WO₆ vacancy (6+), −2.67 eV for the WO₆ vacancy (5+, spin 1/2), −0.75 eV for Sr on O (4+), 2.57 eV for interstitial W (6+), 0.98 eV for interstitial Sr (2+), 3.01 eV for interstitial W (5+, spin 1/2), 2.29 eV for Sr on O (3+, spin 1/2), 2.69 eV for O on W (3+, spin 1/2), 1.87 eV for O on Sr (2+), 2.03 eV for interstitial Ba (2+), 3.51 eV for O on W (2+), 2.56 eV for O on Sr (+, spin 1/2), 4.90 eV for interstitial Sr (+, spin 1/2), 4.98 eV for O on W (+, spin 1/2) and 5.85 eV for interstitial Ba (+, spin 1/2). For a lower form of interstitial Ba (2+), interstitial Ba (3+), a lower form of interstitial Sr (2+), a lower form of interstitial W (6+), O on Ba (2+), O on Ba (4+), Ba on O (2+), Ba on O (4+), Sr on O (2+), a lower form of Sr on O (4+), W on O (2+), W on O (4+), W on O (6+), W on O (8+) and W on Ba (4+) there is only a rough estimate from PBEsol, by which each would pin the Fermi level later. W on Sr (4+) has 6 O at 1.95 Å, where Sr had 6 O at 2.43 Å.", "n-type limit: −0.17 eV, counted from the conduction-band bottom into the gap, and so inside the band. Only with the Fermi level there would the Sr vacancy (2−) cost nothing. In a gap this wide, the error in that edge leaves it open whether n-type doping is hindered. This is in the growth that favours n-type doping most, with chemical potentials, counted from the elements at 0 K, of −1.20 eV for Ba, −1.63 eV for Sr, 0.00 eV for W and −4.32 eV for O, in equilibrium with elemental W, solid BaO from the Materials Project and solid SrO from the Materials Project.", "In that growth, with the Fermi level at the conduction-band bottom, the formation energies, in the order in which the acceptors would pin it, are 0.35 eV for the Sr vacancy (2−), 0.75 eV for the Ba vacancy (2−), 3.36 eV for Sr on W (4−), 1.90 eV for interstitial O (2−), 5.97 eV for the W vacancy (6−), 7.34 eV for the W vacancy (5−, spin 1/2), 5.23 eV for Sr on W (3−, spin 1/2), 5.55 eV for O on Sr (2−), 5.66 eV for O on Ba (2−), 13.02 eV for O on W (4−), 3.47 eV for interstitial O (−, spin 1/2), 4.62 eV for the Sr vacancy (−, spin 1/2), 14.23 eV for O on W (3−, spin 1/2), 7.78 eV for O on Sr (−, spin 1/2), 7.85 eV for O on Ba (−, spin 1/2), 16.08 eV for O on W (2−, spin 1) and 18.12 eV for O on W (−, spin 3/2). For O on Ba (4−), O on Sr (4−), O on W (6−), O on W (8−), W on O (2−) and W on O (4−) there is only a rough estimate from PBEsol, by which each would pin the Fermi level later. Around the Sr vacancy (2−), its 6 nearest O (at first 2.43 Å away) move about 0.05 Å outwards.", "O on Sr (4+), O on Sr (3+), O on W (4+) and W on Sr (5+) are left out, since each doesn't hold that charge here, and takes electrons from the valence band or from distant atoms. Ba on O (2−), Ba on O (−), Sr on O (2−) and Sr on O (−) are left out, since each doesn't hold that charge here, and gives electrons to the conduction band or to distant atoms. Whether a defect holds a charge was tested only in PBEsol or r²SCAN, so a state that is left out might be held with the Fermi level between r²SCAN's band edge and HSE06's. The n-type limit lies beyond r²SCAN's own band edge, so such a state could pin the Fermi level sooner. A hole or an electron in a wide orbital that is made of a band's own states is taken to move with that band's edge from r²SCAN to HSE06. The formation energies above include that change, which is 0.72 eV for the Sr vacancy (−, spin 1/2).", "A self-trapped electron in the perfect crystal, which isn't counted here, costs nothing with the Fermi level 0.21 eV below the conduction-band bottom, so by this method it pins the Fermi level there first."]}, "run_times": {"this_property": ["Our DFT code, r²SCAN single point (10 atoms, 4×4×4 k-mesh): 9 s on 4 vCPUs (AMD EPYC).", "Our DFT code, HSE06 single point with band energies (10 atoms, 3×3×3 k-mesh, bands at 5 k-points): 32 s on 16 vCPUs (AMD EPYC).", "Our DFT code, r²SCAN single point with band energies (10 atoms, 5×5×5 k-mesh, bands at 4 k-points): 13 s on 4 vCPUs (AMD EPYC).", "Our DFT code, r²SCAN DFPT Γ-point phonons, permittivity and Born charges with their ground state (10 atoms, 4×4×4 k-mesh, further k-points of its own for the field's response): 24 s on 16 vCPUs (AMD EPYC).", "pydefect, finite-size charge corrections, 132 runs: 2 to 3 s each on 4 vCPUs, summing to 4.6 min.", "Its runs, timed or not, include those on the perfect crystal, and any on an element, but not those behind its hull of competing phases."]}}